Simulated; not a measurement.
{"formula": "NbMnRu2", "space_group": "P4/mmm", "property": "magnetic ground state among collinear orders", "method": {"name": "r²SCAN", "program": "dft", "known_error": "On metals of V to Ni other than oxides and halides in our tests, it told rightly whether a magnet has a net moment or is an antiferromagnet in 82 of 96, made strong magnets' net moments 14% too large on average, and gave moments to 13 of 22 that have no magnetic order. Its competing phases and elements may have used any of our builds. Put on one zero, their energies agreed within 0.13 meV per atom in nine of ten, but about one magnetic run in fifty ended in another state."}, "notes": ["The moments are spins alone, and a site's is that within a sphere whose radius is about 0.4 of its atom's shortest bond.", "Plain r²SCAN's moments in the antiferromagnetic metals that we tested were about right where the measured ones are large, but 1 to 2 μB too high where those are about 2 μB or less. Plain r²SCAN also gives moments, small or large, to many metals that have no magnetic order."], "caution": "Some of these results are doubtful; see the notes after them.", "structure": {"cell": {"a": 3.138, "c": 6.041}, "sites": [["Nb", "1a", 0, 0, 0], ["Mn", "1b", 0, 0, 0.5], ["Ru", "2h", 0.5, 0.5, 0.2514]], "relaxed_in": "r²SCAN", "starting_structure": "a calculated one from the Open Quantum Materials Database"}, "values": {"magnetic_order": "antiferromagnetic", "kind_of_order_is_decided_in_this_method": true, "net_moment_μB_per_formula_unit": 0.0, "site_moments_μB": {"Mn": [3.89, -3.89], "Ru": [0.16, -0.16]}, "list_of_orders": [{"order": "the ground state's order (spins opposed in half of the Mn–Mn pairs at 3.14 Å, half at 4.44 Å and all at 6.04 Å)", "energy_meV_per_magnetic_atom": -35}, {"order": "spins opposed in none of the Mn–Mn pairs at 3.14 Å, none at 4.44 Å and all at 6.04 Å", "energy_meV_per_magnetic_atom": -2.9}, {"order": "parallel spins", "energy_meV_per_magnetic_atom": 0}, {"order": "spins opposed in half of the Mn–Mn pairs at 3.14 Å, all at 4.44 Å and all at 6.04 Å", "energy_meV_per_magnetic_atom": 31}, {"order": "spins opposed in all of the Mn–Mn pairs at 3.14 Å, none at 4.44 Å and all at 6.04 Å", "energy_meV_per_magnetic_atom": 100}]}, "ground_state": {"method": "r²SCAN", "program": "dft", "energy_above_hull_meV_per_atom": 20}, "notes_on_the_results": {"notes": ["By their coarse meshes of k-points, the list's energies can be several meV off.", "The crystal lies 20 meV per atom above another structure of this formula, one from the Materials Project in space group Fm-3m.", "Spins are opposed in half of the Mn–Mn pairs at 3.14 Å and in half at 4.44 Å. The spins form (112) layers 1.8 Å apart, two up and two down.", "This is the lowest state found from seven collinear starts. The list's distances and energies, per Mn, are from rougher runs with fewer k-points, on the structure relaxed from parallel spins. With the two compared states relaxed and with the full k-points, this state lies 34 meV per Mn below parallel spins. The list leaves out further states, from +63 up.", "By our own fit to the orders' energies, the couplings compete. So a non-collinear order, which this search leaves out, may be lower."]}}